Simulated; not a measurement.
{"material": "amorphous InGaZnO₄", "defect": "interstitial Li", "method": "These results are calculated by density functional theory, in the hybrid HSE06 unless a key names another functional. The film is modelled by 6 periodic cells, with no surface, which were chosen from 8 for a low energy and a wide gap. First the learned potential PET-MAD-S 1.6 quenched them from the melt at about 60 K/ps, with springs to keep hot anions from pairing. r²SCAN then aged each by keeping whichever of over 100 local disturbances lowered it, and r²SCAN+rVV10 relaxed it to zero stress. Plain r²SCAN then relaxed its atoms once more. Each site is a random hollow of a cell. The film only relaxes about the defect, and isn't melted or annealed with it, so an impurity that was there during growth may be bonded otherwise. The search can move the defect by a bond or more, and to another place at each charge. Our plane-wave PAW DFT code relaxed each charge at fixed volume and spin, first in r²SCAN (500 eV) from distorted starts and from the neighbouring charges' structures, and then in HSE06 (450 eV) from the best of those, at the k-point (¼, ¼, ¼), with Γ too for the band edges. Spin–orbit coupling and zero-point motion are left out. Charged cells have Kumagai and Oba's correction, and vertical levels that of Gake et al., both in our own code, with the film's dielectric constants from perturbation theory in r²SCAN, at Γ in one to three of its cells.", "known_error": "In our tests, mostly on vacancies, H and main-group guests in oxides and nitrides, a site's thermodynamic level in HSE06 moved by 0.05 eV in VASP at the same structures (root mean square), by 0.2 in a cell four times as large, and by 0.2 with 60% more starts, which moved a mean of six sites by 0.1. Most hardly moved, and a few by 1 eV or more. Those starts moved HSE06's vertical levels by 0.4 eV, and formation energies in both HSE06 and r²SCAN by 0.2, apart from two sites in Si₃N₄. Where we compared them, HSE06's gaps of such cells lay from about 1.5 eV under measured ones (SiO₂ and AlN) to about 1 over (Nb₂O₅), so whether a level near an edge is in a real film's gap isn't settled.", "check_against_measurements": "In HSE06, eleven vertical levels in amorphous oxides were 0.9 eV from measured absorption, photoemission and detrapping energies (root mean square), which misses our bar of 0.6, though an absorption also has the attraction that these leave out. The error in a change was 1.2 eV, against 2.1 for predicting none. HSE06's thermodynamic levels in two silicate glasses failed against redox potentials in melts: under 80% of pairs were in order, and changes were worse than predicting none. A melt compensates each charge and these cells don't, and the errors follow the defect's charge, by about 1 eV for each unit.", "definitions": "A level is the Fermi level at which two relaxed charges are equal in energy, whatever barrier lies between them. A vertical level keeps the atoms of its first charge, and has no attraction between electron and hole. Each method's edges are its own highest filled and lowest empty levels of the same cell with nothing added. They can be tail states, and they and the film's own traps can lie on the miscoordinated atoms that a fast quench leaves. U is the level at which a charge gains an electron less that at which it loses one. It is given only at sites where every carrier is on or beside the defect, and the spin on the Li changes in both steps with no bond between anions made or broken, so its mean needn't be the difference of the mean levels. A carrier counts as spread if under about half of it lies in a sphere of 15 atoms' volume. So small a cell can't hold a shallow, hydrogen-like state. A state with no unpaired electron is spin-restricted. Each method has its own state of each charge, which is the lowest that it found, except that one with a spread carrier has to be 0.7 eV lower to count, and one with a carrier trapped elsewhere 0.5 eV. Charges that weren't tried can be lower, as the film itself can trap further carriers. A bond is any contact within 0.45 Å of the covalent radii's sum that no third atom bridges at over 80°. Formation energies have the Fermi level at the method's own valence edge, and exchange atoms with bcc Li. They leave out what the glass itself gained, where undoing the defect shows a gain. If the Li held all the change, its formal valence would be the charge. An atom's spin or share is that in its Voronoi cell.", "charges_tried": ["+1", "0"], "site": "5 of 6", "place_angstrom": [0.93, 10.48, 5.74], "the_host_cells_atoms_by_number_of_bonds_in_r2scan": {"Ga": {"4": 8, "5": 6, "6": 1}, "In": {"5": 9, "6": 6}, "O": {"3": 26, "4": 33, "5": 1}, "Zn": {"4": 9, "5": 6}}, "structure_before_relaxing_made_from_the_r2scan_host": {"lattice_angstrom": [[10.6, -0.059, 0.395], [-0.066, 11.175, 0.141], [0.393, 0.138, 10.858]], "positions_angstrom": {"Ga1": [1.38, 1.58, 4.5], "Ga2": [7.53, 7.0, 7.79], "Ga3": [9.62, 3.79, 11.62], "Ga4": [6.83, 8.03, 1.94], "Ga5": [9.24, 5.79, 5.77], "Ga6": [1.79, 3.6, 10.09], "Ga7": [7.7, 9.01, 9.91], "Ga8": [8.9, 9.95, 2.84], "Ga9": [10.63, 9.94, 10.48], "Ga10": [6.16, 10.02, 4.34], "Ga11": [10.18, 0.3, 7.82], "Ga12": [4.55, 5.73, 8.02], "Ga13": [0.6, 0.94, 1.08], "Ga14": [3.79, 7.86, 2.95], "Ga15": [2.96, 10.73, 3.1], "In16": [4.74, 8.88, 8.29], "In17": [4.04, 1.18, 6.01], "In18": [5.61, 6.95, 5.17], "In19": [6.97, 5.19, 2.85], "In20": [2.23, 6.42, 6.03], "In21": [8.05, 1.34, 9.71], "In22": [6.56, 4.03, 5.97], "In23": [4.73, 2.64, 8.94], "In24": [10.04, 5.07, 8.82], "In25": [2.7, 0.05, 8.93], "In26": [8.59, 1.82, 3.44], "In27": [10.65, 8.45, 7.77], "In28": [0.81, 7.82, 3.64], "In29": [9.82, 7.12, 0.9], "In30": [0.23, 4.5, 3.02], "O31": [0.6, 2.84, 11.37], "O32": [8.21, 6.08, 9.19], "O33": [2.21, 4.14, 2.46], "O34": [0.51, 6.43, 2.05], "O35": [2.48, 11.25, 4.87], "O36": [0.88, 3.6, 8.49], "O37": [1.32, 8.24, 10.39], "O38": [10.33, 5.34, 10.89], "O39": [8.12, 6.76, 2.06], "O40": [5.58, 7.15, 3.04], "O41": [2.74, 2.77, 5.14], "O42": [0.54, 1.57, 6.31], "O43": [2.83, 6.67, 3.99], "O44": [5.39, 4.55, 9.18], "O45": [3.86, 10.44, 7.25], "O46": [8.47, 1.33, 7.61], "O47": [1.84, 1.09, 2.49], "O48": [6.68, 8.7, 5.5], "O49": [3.15, 2.37, 10.46], "O50": [8.86, 3.96, 2.55], "O51": [7.97, 11.05, 4.67], "O52": [1.2, -0.35, -0.07], "O53": [6.78, 8.56, 8.34], "O54": [3.13, 1.77, 7.86], "O55": [9.65, 8.81, 4.06], "O56": [5.58, 0.54, 4.77], "O57": [8.51, 3.34, 10.25], "O58": [6.19, 5.92, 7.02], "O59": [2.16, 9.14, 2.52], "O60": [5.65, 2.38, 6.96], "O61": [4.06, 10.01, 10.06], "O62": [4.07, 7.58, 6.56], "O63": [4.29, 9.35, 4.07], "O64": [10.51, 2.56, 4.36], "O65": [3.48, 7.29, 1.2], "O66": [7.12, 10.67, 10.28], "O67": [7.86, 2.65, 5.19], "O68": [10.95, 5.73, 5.14], "O69": [5.98, 4.92, 0.96], "O70": [9.68, 0.44, 2.34], "O71": [9.35, 9.18, 1.2], "O72": [4.34, 11.2, 1.99], "O73": [1.4, 8.38, 5.66], "O74": [4.21, 7.08, 9.25], "O75": [0.95, 6.62, 7.83], "O76": [9.0, 7.33, 6.73], "O77": [7.11, 1.85, 1.99], "O78": [5.32, 4.84, 4.45], "O79": [6.61, 8.07, 11.09], "O80": [1.01, 10.21, 8.31], "O81": [9.51, 10.02, 7.08], "O82": [9.87, 11.61, 9.85], "O83": [7.02, 9.69, 2.68], "O84": [9.47, 8.56, 9.65], "O85": [2.6, 5.19, 10.42], "O86": [4.55, 2.83, 2.53], "O87": [6.02, 1.85, 10.33], "O88": [9.13, 4.42, 7.02], "O89": [7.72, 5.6, 4.8], "O90": [3.25, 4.88, 7.04], "Zn91": [2.38, 8.95, 0.52], "Zn92": [7.26, 0.97, 6.08], "Zn93": [7.14, 4.77, 10.0], "Zn94": [3.66, 4.05, 3.83], "Zn95": [3.07, 9.4, 5.75], "Zn96": [8.57, 9.28, 5.63], "Zn97": [1.99, 3.18, 6.99], "Zn98": [5.28, 6.62, 10.97], "Zn99": [5.12, -0.26, 0.12], "Zn100": [5.55, 1.21, 2.92], "Zn101": [2.28, 5.76, 1.36], "Zn102": [5.82, 2.95, 1.01], "Zn103": [2.97, 2.49, 1.53], "Zn104": [9.54, 2.65, 6.36], "Zn105": [2.14, 6.77, 9.43], "Li106": [0.93, 10.48, 5.74]}}, "gap_in_hse06_ev": 2.5, "gap_in_r2scan_ev": 1.34, "levels": [{"charges": "+1/0", "above_valence_edge_in_hse06_ev": null, "below_conduction_edge_in_hse06_ev": null, "notes_on_hse06": ["Here there is no value, as a carrier is spread over the cell at charge 0."]}], "states_in_hse06": [{"charge": "+1", "unpaired_electrons": 0, "lowest_of_the_charges_tried_at_fermi_levels": "throughout the gap", "formation_energy_in_r2scan_ev": -3.96, "correction_included_in_hse06_ev": 0.19, "bonds_of_the_added_Li": "O at 1.89, O at 1.97, O at 2.06, O at 2.07 Å", "unpaired_electrons_tried_in_either_method": [0], "starts": {"HSE06": 1, "r²SCAN": 6}, "largest_force_ev_per_angstrom": 0.018, "relaxed_positions_of_atoms_that_moved_over_0.15_angstrom": {"O35": [2.26, 11.15, 4.84], "O51": [7.87, 11.1, 4.82], "O55": [9.87, 9.05, 4.17], "O56": [5.45, 0.55, 4.7], "O81": [9.8, 10.09, 6.87], "Li106": [0.5, 10.09, 5.1]}}, {"charge": "0", "unpaired_electrons": 1, "carriers": "some spread over the cell", "bonds_of_the_added_Li": "O at 1.89, O at 1.97, O at 2.05, O at 2.05 Å", "atoms_with_most_spin": [{"atom": "In22", "spin": 0.03, "from_the_added_atom_angstrom": 7.0, "bonds": "O at 2.04, O at 2.10, O at 2.15, O at 2.20, O at 2.30 Å"}], "unpaired_electrons_tried_in_either_method": [1], "starts": {"HSE06": 2, "r²SCAN": 14}, "largest_force_ev_per_angstrom": 0.013, "relaxed_positions_of_atoms_that_moved_over_0.15_angstrom": {"O35": [2.24, 11.13, 4.84], "O51": [7.86, 11.1, 4.83], "O55": [9.87, 9.05, 4.17], "O56": [5.44, 0.55, 4.68], "O81": [9.8, 10.09, 6.87], "Li106": [0.5, 10.09, 5.1]}}]}